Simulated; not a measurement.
{"series": "Light impurities in TiB₂, between the sites", "what_changes": "the guest", "about": "These values are gathered from the members' own records, and the series may have further members that aren't given here. A pair of members is compared in the methods that have both. The methods disagree on it if two put it in opposite orders, each by more than any stated margin, and it's otherwise too close to tell if one is within that margin. Signs are counted likewise. A percentage is null where the mean size is within the margin. Agreement between methods doesn't show that they're right.", "quantities": [{"quantity": "the static solution energy from the guest's element, in eV", "methods_and_checks": ["Calculated in VASP, in an ideal crystal, at r²SCAN's structures, which began from learned potentials' searches. The other methods are single points. We found no sound measurement for this sort of guest and host, so these values are unchecked."], "members": [{"member": "H", "note": "The guest's element is taken as H₂ gas.", "r²SCAN": 1.54, "r²SCAN+rVV10": 1.5, "PBEsol": 1.24, "RPBE": 1.59}, {"member": "C", "note": "The guest's element is taken as diamond, which is not its standard state.", "r²SCAN": 6.2, "r²SCAN+rVV10": 6.27, "PBEsol": 6.01, "RPBE": 5.9}, {"member": "N", "note": "The guest's element is taken as N₂ gas.", "r²SCAN": 4.65, "r²SCAN+rVV10": 4.57, "PBEsol": 4.32, "RPBE": 4.89}, {"member": "O", "note": "The guest's element is taken as O₂ gas.", "r²SCAN": 2.44, "r²SCAN+rVV10": 2.34, "PBEsol": 2.36, "RPBE": 2.79}, {"member": "F", "note": "The guest's element is taken as F₂ gas.", "r²SCAN": 3.72, "r²SCAN+rVV10": 3.63, "PBEsol": 3.83, "RPBE": 4.14}, {"member": "Cl", "note": "The guest's element is taken as Cl₂ gas.", "r²SCAN": 12.04, "r²SCAN+rVV10": 11.88, "PBEsol": 11.47, "RPBE": 11.83}], "agreement": {"margin": 0.03, "all methods": {"on_each_member's_sign": {"agree": 6, "disagree": 0}, "on_each_pair's_order": {"agree": 15, "disagree": 0}}, "r²SCAN+rVV10 against r²SCAN": {"on_each_member's_sign": {"agree": 6, "disagree": 0}, "on_each_pair's_order": {"agree": 15, "disagree": 0}, "mean_difference": -0.0667, "mean_absolute_difference_as_percent_of_the_mean_size": 1.8, "mean_absolute_difference_in_changes_between_members_as_percent_of_their_mean_size": 2.1}, "PBEsol against r²SCAN": {"on_each_member's_sign": {"agree": 6, "disagree": 0}, "on_each_pair's_order": {"agree": 15, "disagree": 0}, "mean_difference": -0.227, "mean_absolute_difference_as_percent_of_the_mean_size": 5.2, "mean_absolute_difference_in_changes_between_members_as_percent_of_their_mean_size": 6.6}, "RPBE against r²SCAN": {"on_each_member's_sign": {"agree": 6, "disagree": 0}, "on_each_pair's_order": {"agree": 15, "disagree": 0}, "mean_difference": 0.0917, "mean_absolute_difference_as_percent_of_the_mean_size": 5.1, "mean_absolute_difference_in_changes_between_members_as_percent_of_their_mean_size": 8.5}}}, {"quantity": "the static migration barrier in the easiest direction, in eV", "methods_and_checks": [{"for": ["H"], "about": "Calculated in VASP, in an ideal crystal, at r²SCAN's structures, which began from learned potentials' searches. The other methods are single points. A check against measurements of hydrogen in compounds had too few cases for a verdict."}, {"for": ["C", "N", "O"], "about": "Calculated in VASP, in an ideal crystal, at r²SCAN's structures, which began from learned potentials' searches. The other methods are single points. A check against measurements of B, C, N or O in compounds had too few cases for a verdict."}, {"for": ["F", "Cl"], "about": "Calculated in VASP, in an ideal crystal, at r²SCAN's structures, which began from learned potentials' searches. The other methods are single points. We found no sound measurement for this sort of guest and host, so these values are unchecked."}], "members": [{"member": "H", "r²SCAN": 0.53, "r²SCAN+rVV10": 0.53, "PBEsol": 0.55, "RPBE": 0.5}, {"member": "C", "note": "With vacancies in equilibrium, r²SCAN has at most about 10^-35 of the guests as interstitials at 400 °C. Its own record lists a doubt.", "r²SCAN": 0.17, "r²SCAN+rVV10": 0.13, "PBEsol": 0.11, "RPBE": 0.11}, {"member": "N", "note": "With vacancies in equilibrium, r²SCAN has at most about 10^-12 of the guests as interstitials at 400 °C. Its own record lists a doubt.", "r²SCAN": 0.4, "r²SCAN+rVV10": 0.36, "PBEsol": 0.51, "RPBE": 0.34}, {"member": "O", "note": "With vacancies in equilibrium, r²SCAN has at most about 10^-1 of the guests as interstitials at 400 °C.", "r²SCAN": 0.78, "r²SCAN+rVV10": 0.79, "PBEsol": 0.76, "RPBE": 0.74}, {"member": "F", "note": "With vacancies in equilibrium, r²SCAN has at most about 10^-2 of the guests as interstitials at 400 °C.", "r²SCAN": 1.21, "r²SCAN+rVV10": 1.22, "PBEsol": 1.24, "RPBE": 1.11}, {"member": "Cl", "note": "With vacancies in equilibrium, r²SCAN has at most about 10^-24 of the guests as interstitials at 400 °C. Its own record lists a doubt.", "r²SCAN": 1.15, "r²SCAN+rVV10": 1.15, "PBEsol": 1.08, "RPBE": 1.11}], "agreement": {"margin": 0.03, "all methods": {"on_each_member's_sign": {"agree": 6, "disagree": 0}, "on_each_pair's_order": {"agree": 14, "disagree": 0, "too_close_to_tell": 1}}, "r²SCAN+rVV10 against r²SCAN": {"on_each_member's_sign": {"agree": 6, "disagree": 0}, "on_each_pair's_order": {"agree": 15, "disagree": 0}, "mean_difference": -0.01, "mean_absolute_difference_as_percent_of_the_mean_size": 2.4, "mean_absolute_difference_in_changes_between_members_as_percent_of_their_mean_size": 5.2}, "PBEsol against r²SCAN": {"on_each_member's_sign": {"agree": 6, "disagree": 0}, "on_each_pair's_order": {"agree": 15, "disagree": 0}, "mean_difference": 0.00167, "mean_absolute_difference_as_percent_of_the_mean_size": 7.3, "mean_absolute_difference_in_changes_between_members_as_percent_of_their_mean_size": 15.7}, "RPBE against r²SCAN": {"on_each_member's_sign": {"agree": 6, "disagree": 0}, "on_each_pair's_order": {"agree": 14, "disagree": 0, "too_close_to_tell": 1}, "mean_difference": -0.055, "mean_absolute_difference_as_percent_of_the_mean_size": 7.8, "mean_absolute_difference_in_changes_between_members_as_percent_of_their_mean_size": 5.6}}}, {"quantity": "log₁₀ of a lone interstitial's diffusivity in m²/s, in the fastest direction at 400 °C, by transition-state theory with the guest's own vibrations", "methods_and_checks": [{"for": ["H"], "about": "Calculated in VASP, in an ideal crystal, at r²SCAN's structures, which began from learned potentials' searches. The other methods are single points. A check against measurements of hydrogen in compounds had too few cases for a verdict."}, {"for": ["C", "N", "O"], "about": "Calculated in VASP, in an ideal crystal, at r²SCAN's structures, which began from learned potentials' searches. The other methods are single points. A check against measurements of B, C, N or O in compounds had too few cases for a verdict."}, {"for": ["F", "Cl"], "about": "Calculated in VASP, in an ideal crystal, at r²SCAN's structures, which began from learned potentials' searches. The other methods are single points. We found no sound measurement for this sort of guest and host, so these values are unchecked."}], "members": [{"member": "H", "r²SCAN": -10.9, "r²SCAN+rVV10": -11.0, "PBEsol": -11.1, "RPBE": -10.8}, {"member": "C", "note": "With vacancies in equilibrium, r²SCAN has at most about 10^-35 of the guests as interstitials at 400 °C. Its own record lists a doubt.", "r²SCAN": -8.4, "r²SCAN+rVV10": -8.3, "PBEsol": -8.4, "RPBE": -8.2}, {"member": "N", "note": "With vacancies in equilibrium, r²SCAN has at most about 10^-12 of the guests as interstitials at 400 °C. Its own record lists a doubt.", "r²SCAN": -10.0, "r²SCAN+rVV10": -9.9, "PBEsol": -10.6, "RPBE": -9.7}, {"member": "O", "note": "With vacancies in equilibrium, r²SCAN has at most about 10^-1 of the guests as interstitials at 400 °C.", "r²SCAN": -12.5, "r²SCAN+rVV10": -12.6, "PBEsol": -12.4, "RPBE": -12.2}, {"member": "F", "note": "With vacancies in equilibrium, r²SCAN has at most about 10^-2 of the guests as interstitials at 400 °C.", "r²SCAN": -15.4, "r²SCAN+rVV10": -15.5, "PBEsol": -15.6, "RPBE": -14.6}, {"member": "Cl", "note": "With vacancies in equilibrium, r²SCAN has at most about 10^-24 of the guests as interstitials at 400 °C. Its own record lists a doubt.", "r²SCAN": -15.0, "r²SCAN+rVV10": -15.0, "PBEsol": -14.5, "RPBE": -14.7}], "agreement": {"margin": 0.3, "all methods": {"on_each_member's_sign": {"agree": 6, "disagree": 0}, "on_each_pair's_order": {"agree": 14, "disagree": 0, "too_close_to_tell": 1}}, "r²SCAN+rVV10 against r²SCAN": {"on_each_member's_sign": {"agree": 6, "disagree": 0}, "on_each_pair's_order": {"agree": 15, "disagree": 0}, "mean_difference": -0.0167, "mean_absolute_difference_as_percent_of_the_mean_size": 0.7, "mean_absolute_difference_in_changes_between_members_as_percent_of_their_mean_size": 3.3}, "PBEsol against r²SCAN": {"on_each_member's_sign": {"agree": 6, "disagree": 0}, "on_each_pair's_order": {"agree": 15, "disagree": 0}, "mean_difference": -0.0667, "mean_absolute_difference_as_percent_of_the_mean_size": 2.2, "mean_absolute_difference_in_changes_between_members_as_percent_of_their_mean_size": 12.8}, "RPBE against r²SCAN": {"on_each_member's_sign": {"agree": 6, "disagree": 0}, "on_each_pair's_order": {"agree": 14, "disagree": 0, "too_close_to_tell": 1}, "mean_difference": 0.333, "mean_absolute_difference_as_percent_of_the_mean_size": 2.8, "mean_absolute_difference_in_changes_between_members_as_percent_of_their_mean_size": 7.4}}}]}